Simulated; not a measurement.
{"material": "amorphous In₅₁Zn₄₉ oxide", "nominal_atomic_percent": {"In": 22.62, "O": 55.65, "Zn": 21.73}, "how_its_cells_were_made": "The learned potential PET-MAD-S 1.6 cooled 6 melts of about 97 atoms (starting temperature 2900 to 3500 K) at 63 to 210 K/ps, with its pressure corrected to DFT's, to 45% of their starting temperature, and then to 300 K in a few ps. VASP, in r²SCAN+rVV10 without spin, then relaxed each glass's atoms and volume at 0 K. Springs kept the hot anions from pairing. So fast a quench leaves more disorder than a real glass has, and the composition may really crystallise or unmix.", "cell": "Number 2 of 6. One cell's values scatter about the glass's.", "atoms_in_the_cell": {"In": 22, "O": 54, "Zn": 21}, "structure": {"method": "A learned potential's quench, last relaxed in r²SCAN+rVV10 by our DFT code.", "cubic_cell_side_angstrom": 10.797, "positions_angstrom": {"In": [[3.92, 10.48, 6.66], [6.85, 0.36, 7.58], [10.49, 3.49, 4.89], [0.67, 10.44, 6.07], [7.82, 9.02, 0.17], [2.33, 4.88, 10.18], [4.55, 3.0, 7.57], [5.01, 6.72, 6.94], [7.45, 3.58, 9.72], [8.46, 0.18, 4.88], [8.06, 6.25, 5.08], [9.5, 8.62, 3.07], [2.49, 7.95, 4.04], [8.77, 0.99, 1.65], [2.0, 7.99, 8.44], [10.75, 3.31, 0.8], [0.04, 5.89, 2.52], [3.35, 8.05, 1.05], [2.09, 5.09, 6.42], [0.78, 10.19, 0.48], [1.67, 1.57, 8.92], [9.41, 9.27, 8.2]], "O": [[0.69, 1.71, 5.36], [2.1, 9.36, 2.17], [8.01, 1.97, 8.39], [8.47, 4.11, 5.31], [2.9, 3.29, 8.8], [6.6, 7.48, 0.74], [6.56, 2.32, 2.9], [6.13, 6.87, 8.67], [9.18, 1.66, 3.61], [2.12, 3.66, 1.12], [10.04, 4.01, 2.8], [4.11, 1.86, 5.8], [0.13, 1.27, 1.43], [6.04, 6.98, 5.19], [4.9, 0.92, 8.33], [1.55, 5.9, 8.48], [7.28, 9.61, 8.9], [4.41, 7.87, 3.12], [8.84, 4.98, 9.11], [10.54, 10.07, 4.18], [10.54, 10.74, 9.43], [2.37, 1.48, 3.11], [1.39, 8.28, 10.44], [4.09, 4.91, 6.61], [7.06, 1.52, 5.79], [1.93, 7.04, 5.78], [0.37, 5.35, 0.31], [5.08, 10.74, 3.53], [7.33, 5.49, 3.25], [1.78, 4.14, 4.48], [4.54, 4.54, 2.92], [2.4, 0.64, 10.62], [7.71, 9.33, 3.85], [6.32, 3.96, 7.94], [9.11, 7.85, 9.67], [7.16, 0.09, 0.76], [9.59, 9.74, 1.29], [0.4, 8.64, 7.28], [4.74, 1.85, 0.75], [3.91, 8.39, 7.75], [4.51, 9.35, 10.62], [9.31, 10.71, 6.74], [3.7, 6.35, 10.67], [0.19, 2.94, 9.39], [8.79, 2.58, 0.27], [0.04, 4.81, 6.53], [1.99, 6.53, 2.56], [10.01, 6.91, 4.27], [6.52, 4.64, 0.44], [5.81, 9.8, 6.22], [2.09, 0.14, 7.55], [2.59, 9.83, 5.07], [9.4, 7.06, 1.57], [8.79, 7.21, 6.78]], "Zn": [[5.47, 8.7, 9.11], [5.59, 1.64, 4.49], [2.55, 2.36, 4.83], [5.82, 9.0, 4.34], [7.68, 6.06, 1.46], [2.69, 4.65, 2.78], [5.49, 3.47, 1.67], [10.7, 7.03, 6.16], [3.2, 10.57, 3.28], [8.05, 6.58, 8.47], [5.58, 6.19, 10.46], [7.95, 3.55, 3.43], [2.86, 1.9, 1.29], [4.38, 0.44, 10.18], [7.67, 3.16, 6.77], [5.37, 6.13, 3.47], [5.76, 0.61, 1.89], [10.57, 4.66, 8.45], [0.44, 0.97, 3.37], [9.52, 1.52, 9.41], [10.54, 7.09, 10.64]]}}, "density": {"method": "The volume that VASP's r²SCAN+rVV10 gave after the learned potential's quench.", "known_error": "It was 4% from the measured density (root mean square) in 45 oxide glasses and dense films.", "g_per_cm3": 6.28}, "thermal_conductivity": {"method": "Calculated by the harmonic theory of Allen and Feldman, in r²SCAN+rVV10 without spin, by our plane-wave PAW DFT code. That relaxed the cell's atoms again at its volume, to 0.003 eV/Å, and found its force constants by perturbation theory, at 500 eV and Γ. They were interpolated to 4×4×4 wavevectors, with the long-ranged forces of the Born charges. A mode's diffusivity sums its couplings to the others by the heat flux, and we gave that sum's delta function a Gaussian's standard deviation of 0.96 meV, which is four spacings of the lower half of the modes. The modes have Bose–Einstein statistics, and the structure is frozen at every temperature. Anharmonicity, the long free paths of sound waves, any electrons' heat and a film's interfaces are left out.", "known_error": "It usually reads low, and it failed its check on films. For about 55 bulk oxide glasses at room temperature, it gave a median 0.8 of the measured value, and 0.65 to 1.1 for eight in ten. About a quarter of those were measured as diffusivities, which we multiplied by our own heat capacities. For 19 oxide and nitride films the median was 0.8 too, but that range was 0.5 to 1.6, and it predicted the changes between one laboratory's films no better than assuming none. In–Zn and In–Ga–Zn oxides read 0.45 to 0.75, and no oxide of Hf or Zr could be checked. Other temperatures are nearly unchecked, and the cold values can be much lower still, as Si₃N₄'s was at 100 K.", "at_300_k_w_per_m_k": 0.744, "along_x_y_and_z_at_300_k_w_per_m_k": [0.761, 0.743, 0.727], "by_temperature_w_per_m_k": {"100 K": 0.444, "150 K": 0.566, "200 K": 0.649, "250 K": 0.705, "300 K": 0.744, "400 K": 0.789, "500 K": 0.814, "600 K": 0.828}}, "dielectric_response": {"method": "Perturbation theory in r²SCAN+rVV10 by our DFT code, on a shifted 2×2×2 mesh, with the ions' part from the harmonic modes at Γ. One soft mode can dominate that part in a cell.", "known_error": "These weren't themselves checked against measurements. In 356 oxide cells both constants were a median 2% above those of a method in VASP, whose static constant erred by about 25% against measured oxides. That one was 1.6 to 1.8 times too high for five of nine films with much La or Zr, and only 0.4 to 0.6 of the four highest measured constants, those of Nb₂O₅, SrTa₂O₆, LaLuO₃ and a bismuth borate.", "electronic_dielectric_constant": 4.56, "static_dielectric_constant": 14.9, "mean_born_charges_e": {"In": 3.18, "O": -2.12, "Zn": 2.12}}, "notes_on_the_results": {"remarks": ["2 of the 6 melts showed Bragg peaks at first, and ended amorphous only when cooled again, faster."]}, "run_times": ["r²SCAN+rVV10 relaxation, perturbation theory with a field and Allen–Feldman sums in our DFT code (97 atoms): 650 s on 16 vCPUs (AMD EPYC)."]}